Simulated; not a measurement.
{"formula": "KHPO3F", "space_group": "P2_1", "property": "refractive index and optical absorption", "method": {"name": "r²SCAN by independent particles, moved to HSE06's gap, without excitons, local fields, phonons or spin–orbit coupling", "program": "dft", "known_error": "In our tests on 54 crystals with direct gaps over 1.2 eV, it missed the refractive index measured below the gap by 3% on average, while Abbe numbers were about a quarter too high, and absorption near the edge was often only half the measured."}, "notes": ["The onsets share the error of HSE06's gap. In our tests on 19 crystals other than halides to which it gave over 6 eV, HSE06 missed the measured gap, mostly an edge of absorption, by 0.65 eV on average, and was usually too narrow.", "The remaining notes are on the crystal's structure and ground state.", "The gap in r²SCAN is typically 20 to 30% too narrow, by our tests."], "values": {"refractive_index_at_long_wavelengths": 1.47, "electronic_permittivity": 2.15, "refractive_index_at_589_nm": 1.48, "refractive_index_at_589_nm_by_polarisation": {"at 27° from a": 1.46, "along b": 1.47, "at 27° from c": 1.49}, "birefringence_at_long_wavelengths": 0.033, "birefringence_at_589_nm": 0.034, "abbe_number": 90, "onset_of_direct_absorption_at_1_per_μm_eV": 8.04, "onset_above_band_gap_eV": 0.86, "onset_of_direct_absorption_at_10_per_μm_eV": 9.31, "direct_absorption_at_589_nm_per_μm": 0, "efficiency_of_an_ideal_solar_cell_0.5_μm_thick_by_direct_absorption_percent": 0.0}, "structure": {"cell": {"a": 7.207, "b": 14.023, "c": 7.669, "beta": 90.55}, "sites": [["K", "2a", 0.0029, 0, 0.194], ["K", "2a", 0.3074, 0.4946, 0.2791], ["K", "2a", 0.3052, 0.7368, 0.5946], ["K", "2a", 0.3778, 0.2661, 0.9251], ["H", "2a", 0.0418, 0.3176, 0.6198], ["H", "2a", 0.0715, 0.0972, 0.5206], ["H", "2a", 0.1812, 0.8493, 0.9214], ["H", "2a", 0.3606, 0.9458, 0.4127], ["P", "2a", 0.1469, 0.7372, 0.1206], ["P", "2a", 0.1942, 0.9925, 0.7173], ["P", "2a", 0.1977, 0.2559, 0.4048], ["P", "2a", 0.4547, 0.5093, 0.7811], ["O", "2a", 0.0048, 0.2993, 0.8084], ["O", "2a", 0.0412, 0.0456, 0.6117], ["O", "2a", 0.0798, 0.3355, 0.4957], ["O", "2a", 0.0852, 0.1666, 0.3788], ["O", "2a", 0.1047, 0.9426, 0.8669], ["O", "2a", 0.2381, 0.7845, 0.9569], ["O", "2a", 0.2897, 0.6967, 0.2399], ["O", "2a", 0.3057, 0.2959, 0.2594], ["O", "2a", 0.3268, 0.9359, 0.6093], ["O", "2a", 0.3395, 0.546, 0.6331], ["O", "2a", 0.3608, 0.4631, 0.9311], ["O", "2a", 0.3784, 0.9454, 0.2818], ["F", "2a", 0.0419, 0.6495, 0.0326], ["F", "2a", 0.3144, 0.0768, 0.7965], ["F", "2a", 0.343, 0.2297, 0.5565], ["F", "2a", 0.4362, 0.0992, 0.1426]], "relaxed_in": "r²SCAN", "starting_structure": "a measured one from the Crystallography Open Database"}, "ground_state": {"method": "r²SCAN", "program": "dft", "energy_above_hull_meV_per_atom": 0, "magnetic_order": "none"}, "notes_on_the_results": {"notes": ["Every transition is moved up by 1.14 eV, which makes the least direct gap 7.18 eV, as in HSE06. That is also its band gap.", "The transition across r²SCAN's least direct gap, at Γ, is weak: its Kane energy 2|p|²/m is 0.04 eV, as a mean over polarisations. That is summed over the 2 transitions within about 0.03 eV of the lowest. The first transition at that point whose mean Kane energy is 1 eV or more lies 1.39 eV higher.", "Direct absorption that is under 1 per μm, but can still matter in a thick piece, begins at the least direct gap of 7.18 eV.", "Some polarisation reaches 1 per μm at 8.00 eV, and at 8.35 eV all of them do, a spread of 0.35 eV. The first polarisation lies along b and the last at 45° from a, 90° apart.", "Up to 14 eV, the mean ε₂, smoothed by 0.1 eV, has a peak of 2.3 at 11.8 eV."]}, "run_times": {"this_property": ["HSE06 single point with band energies (56 atoms, 8 k-points, bands at 4 k-points): 27 s on 32 vCPUs (AMD EPYC).", "r²SCAN single point with independent-particle optics (56 atoms, 24 k-points, 337 bands, k·p interpolation between the k-points): 87 s on 16 vCPUs (AMD EPYC).", "r²SCAN single point with independent-particle optics (56 atoms, 24 k-points, 1 k-point for the optics, 114 empty bands): 37 s on 16 vCPUs (Intel Xeon).", "Together these used 47 vCPU-minutes."]}}